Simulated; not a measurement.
{"formula": "C16H15N5O", "space_group": "P-1", "property": "orbital make-up of the electronic states", "method": {"name": "r²SCAN+rVV10, with Löwdin's projections of the states", "program": "our DFT code", "known_error": "In our tests on 61 crystals, our DFT code and VASP agreed within 0.05 eV on a centre and 1 point on a share nine times in ten, but another choice of orbitals often changes a share by 10 to 60% of itself, and typically moves a centre by 0.1 eV, or by 0.3 for an early metal's d and 0.7 for a metal's p."}, "notes": ["Our DFT code projects the states on free atoms' orbitals, made orthogonal by Löwdin's method, and our own script averages over energy, so counts and shares are approximate.", "A shell's centre is the mean energy of the middle 80% of its filled states, over all its element's atoms, and its marks are the means around their 10% and 90% points. Its count includes its share of the bonds, so a formally empty shell has one too.", "Energies are from the valence-band top, and states are counted down to −12 eV. A shell may have gaps between its marks, so its centre is a mean and needn't be a level. Weight in a distant band can pull a mark far out, and the centre too.", "The shares of the highest filled and the lowest empty state are means over any states that are degenerate with them. Those within 0.3 eV can differ, since a flatter band nearby can outweigh that state.", "The rest of the states lies in shells that aren't named, such as most elements' outer s, or in no orbital, as between the atoms.", "The remaining notes are on the crystal's structure and ground state.", "In a crystal of molecules, the gap in r²SCAN+rVV10 was typically 35 to 45% narrower than by G₀W₀ in our tests."], "caution": "Some of these results are doubtful; see the notes after them.", "values": {"filled_shells": {"C 2p": {"electrons_per_atom": 2.8, "centre_eV": -5.41, "lower_mark_eV": -9.9, "upper_mark_eV": -1.5}, "H 1s": {"electrons_per_atom": 0.7, "centre_eV": -6.16, "lower_mark_eV": -10.2, "upper_mark_eV": -3.5}, "O 2p": {"electrons_per_atom": 4.7, "centre_eV": -3.66, "lower_mark_eV": -7.0, "upper_mark_eV": -1.2}, "N 2p": {"electrons_per_atom": 3.1, "centre_eV": -5.35, "lower_mark_eV": -10.8, "upper_mark_eV": -1.1}}, "shares_within_0.3_eV_of_the_valence_band_top_percent": {"N 2p": 50, "C 2p": 34, "O 2p": 7, "H 1s": 3, "the rest": 6}, "shares_within_0.3_eV_of_the_conduction_band_bottom_percent": {"N 2p": 49, "C 2p": 47, "H 1s": 1, "the rest": 4}, "shares_of_the_highest_filled_state_percent": {"N 2p": 51, "C 2p": 33, "O 2p": 8, "H 1s": 3, "the rest": 6}, "shares_of_the_lowest_empty_state_percent": {"N 2p": 49, "C 2p": 47, "H 1s": 1, "the rest": 3}}, "structure": {"cell": {"a": 6.159, "b": 8.26, "c": 13.334, "alpha": 92.34, "beta": 95.28, "gamma": 94.47}, "sites": [["C", "2i", 0.0452, 0.1227, 0.1319], ["C", "2i", 0.1252, 0.3048, 0.0068], ["C", "2i", 0.0948, 0.7175, 0.0349], ["C", "2i", 0.1637, 0.3286, 0.4647], ["C", "2i", 0.2006, 0.2254, 0.0907], ["C", "2i", 0.1745, 0.8999, 0.9083], ["C", "2i", 0.2406, 0.0033, 0.2825], ["C", "2i", 0.2369, 0.6008, 0.7313], ["C", "2i", 0.253, 0.0554, 0.4676], ["C", "2i", 0.2538, 0.2053, 0.536], ["C", "2i", 0.2478, 0.8199, 0.994], ["C", "2i", 0.2779, 0.4487, 0.7655], ["C", "2i", 0.3622, 0.5211, 0.292], ["C", "2i", 0.4038, 0.3672, 0.326], ["C", "2i", 0.3944, 0.6934, 0.6851], ["C", "2i", 0.4789, 0.3877, 0.7533], ["H", "2i", -0.0144, 0.3217, 0.4611], ["H", "2i", 0.0796, 0.6482, 0.7383], ["H", "2i", 0.1449, 0.6507, 0.1003], ["H", "2i", 0.1542, 0.3755, 0.7998], ["H", "2i", 0.1578, 0.1816, 0.599], ["H", "2i", 0.2383, 0.3871, 0.972], ["H", "2i", 0.2266, 0.8795, 0.3082], ["H", "2i", 0.2315, 0.4533, 0.4826], ["H", "2i", 0.2039, 0.5664, 0.3009], ["H", "2i", 0.3695, 0.243, 0.1225], ["H", "2i", 0.3856, 0.0217, 0.2414], ["H", "2i", 0.3587, 0.8098, 0.6558], ["H", "2i", 0.4238, 0.2387, 0.5654], ["H", "2i", 0.4158, 0.8391, 0.0272], ["H", "2i", 0.5086, 0.2679, 0.7793], ["O", "2i", 0.251, 0.9129, 0.4893], ["N", "2i", 0.0536, 0.0277, 0.2129], ["N", "2i", 0.1464, 0.0468, 0.7773], ["N", "2i", 0.228, 0.2751, 0.3641], ["N", "2i", 0.2556, 0.1079, 0.3721], ["N", "2i", 0.2837, 0.0051, 0.8492]], "relaxed_in": "r²SCAN+rVV10", "starting_structure": "a measured one from the Crystallography Open Database"}, "ground_state": {"method": "r²SCAN+rVV10", "program": "our DFT code", "energy_above_hull_meV_per_atom": 256, "magnetic_order": "none"}, "notes_on_the_results": {"notes": ["What a shell has below the lowest energy that is counted, as in the 2s bands of N, O and F, is left out, so its count can be short. That limit may run through a band here, so the marks and centres of H 1s and N 2p may depend on it."]}, "run_times": {"this_property": ["Our DFT code, r²SCAN+rVV10 single point with density of states (74 atoms, 36 k-points, 315-point k-mesh for the density of states): 5.6 min on 16 vCPUs (Intel Xeon)."]}}